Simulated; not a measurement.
{"formula": "CuO", "space_group": "P4_2/mmc", "property": "effective masses", "method": {"name": "r²SCAN without spin–orbit coupling or phonons, as the bare bands' conductivity masses, averaged over each edge's carriers at 300 K", "program": "The DFT code and BoltzTraP2 26.3.1", "known_error": "We have no test on magnets, whose masses depend strongly on the functional."}, "notes": ["A carrier's mass is the harmonic mean over directions.", "The distance to the next band is the least at one k-point, among the states within 0.1 eV of the edge.", "The moments are held in their order, which a real crystal may have lost at 300 K. Another order, even of nearly the same energy, can halve or double a heavy mass.", "The remaining notes are on the crystal's structure and ground state.", "A real form can lie above another if it is made at high pressure or temperature. DFT can also misrank two forms, as r²SCAN puts rutile above anatase, and hcp Co above bcc.", "r²SCAN binds monovalent Cu in oxides too weakly against divalent Cu and the metal, by about 0.1 eV for each Cu atom in our test against measurement. So it makes Cu₂O unstable against CuO and Cu, though the real one is stable.", "r²SCAN can choose the wrong magnetic order, or give one to a crystal that really has none."], "caution": "Some of these results are doubtful; see the notes after them.", "values": {"electron_mass_mₑ": 1.4, "electron_masses_by_direction_mₑ": {"in the ab plane": 1.4, "along c": 1.4}, "electron_density_of_states_mass_mₑ": 3.3, "effective_density_of_conduction_states_at_300_K_per_cm3": 1.5e+20, "distance_to_the_next_conduction_band_of_its_spin_eV": 0.75, "hole_mass_mₑ": 1.5, "hole_masses_by_direction_mₑ": {"in the ab plane": 1.7, "along c": 1.2}, "hole_density_of_states_mass_mₑ": 2.7, "effective_density_of_valence_states_at_300_K_per_cm3": 1.1e+20, "distance_to_the_next_valence_band_of_its_spin_eV": 0.3}, "measured": ["Measured on CuO (monoclinic, C2/c): hole mass 0.5 m_e (polycrystal, 4.2 K, polaron mass, photoexcited holes, 35 GHz, cyclotron resonance)."], "structure": {"cell": {"a": 2.894, "c": 5.141}, "sites": [["Cu", "2c", 0, 0.5, 0], ["O", "2e", 0, 0, 0.25]], "relaxed_in": "r²SCAN", "starting_structure": "a measured one from the Crystallography Open Database"}, "ground_state": {"method": "r²SCAN", "program": "dft", "energy_above_hull_meV_per_atom": 9, "magnetic_order": "antiferromagnetic"}, "notes_on_the_results": {"notes": ["The gap of these bands, 0.40 eV, is well under HSE06's, 2.71, but HSE06 can overstate the gaps of such compounds, so either may be the nearer.", "The magnetic cell is twice as large as the crystal's primitive cell. That folds the bands, so the next band can be the same one, brought from another wavevector.", "The remaining notes are on the crystal's structure and ground state.", "Its volume ends 6% larger than in the measured structure from which it began, which is beyond the usual error.", "The crystal's relaxation began in space group C2/c with 4 atoms in the primitive cell, and ended within 0.03 Å of the higher symmetry of space group P4_2/mmc.", "The crystal lies 9 meV per atom above another structure of this formula, one from the Materials Project in space group C2/c. That structure was calculated in its measured magnetic order, which our search of orders doesn't reach.", "Without a U, the gap in r²SCAN of a compound with moments on an open d shell can be several times too narrow."]}, "run_times": {"this_property": ["r²SCAN single point with band energies, 5 runs (8 atoms, 512 k-points, spin-polarised): from 19 s (bands at 164 k-points) to 53 s (bands at 320 k-points) on 16 vCPUs (AMD EPYC), summing to 2.8 min.", "BoltzTraP2, band interpolation and Boltzmann transport (8 atoms, 6 bands, 646 irreducible k-points): 14 s on 4 vCPUs (AMD EPYC).", "Together these used 46 vCPU-minutes."]}}